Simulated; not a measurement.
{"formula": "Ba2IClF2", "space_group": "P4mm", "property": "electric field gradients and quadrupole couplings", "method": {"name": "r²SCAN+rVV10", "program": "dft", "known_error": "In our tests on 74 crystals, 83 quadrupole couplings of various elements lay typically 10% from the measured ones, and within 25% four times in five, though small ones can be far off."}, "notes": ["The gradients are for atoms at rest. Vzz is the tensor's principal value of largest size. A coupling is the size of eQVzz/h, for the isotope's tabulated quadrupole moment Q (Stone, IAEA, INDC(NDS)-0833, 2021). A site's number counts its element's sites in the structure's order.", "Spin–orbit coupling is left out, which can move the gradients at and beside I. In our tests it moved some heavy elements' by next to nothing, and Bi's in Bi₂Se₃ by over half.", "The remaining notes are on the crystal's structure and ground state.", "The gap of a halide in r²SCAN+rVV10 is typically 25 to 35% too narrow, by our tests.", "With spin–orbit coupling a gap in r²SCAN+rVV10 is usually too narrow, so it needn't be nearer the real one than the gap without."], "structure": {"cell": {"a": 4.455, "c": 8.033}, "sites": [["Ba", "1a", 0, 0, 0], ["Ba", "1b", 0.5, 0.5, 0.3557], ["I", "1a", 0, 0, 0.5596], ["Cl", "1b", 0.5, 0.5, 0.8852], ["F", "2c", 0.5, 0, 0.188]], "relaxed_in": "r²SCAN+rVV10", "starting_structure": "a calculated one, made by putting other elements into a structure from the Materials Project or the Crystallography Open Database and relaxing it with the learned potential PET-OMat"}, "values": {"sites": {"Ba1": {"Vzz_1e21_V_per_m2": 3.81, "asymmetry": 0.0, "isotope": "137Ba", "quadrupole_coupling_size_MHz": 21.7, "highest_NQR_line_MHz": 10.9}, "Ba2": {"Vzz_1e21_V_per_m2": 6.17, "asymmetry": 0.0, "isotope": "137Ba", "quadrupole_coupling_size_MHz": 35.2, "highest_NQR_line_MHz": 17.6}, "I": {"Vzz_1e21_V_per_m2": 1.32, "asymmetry": 0.0, "isotope": "127I", "quadrupole_coupling_size_MHz": 21.9, "highest_NQR_line_MHz": 6.58}, "Cl": {"Vzz_1e21_V_per_m2": -2.66, "asymmetry": 0.0, "Vzz_axis": "along c", "isotope": "35Cl", "quadrupole_coupling_size_MHz": 5.26, "highest_NQR_line_MHz": 2.63}, "F": {"Vzz_1e21_V_per_m2": 0.65, "asymmetry": 0.36}}}, "ground_state": {"method": "r²SCAN+rVV10", "program": "dft", "energy_above_hull_meV_per_atom": 25, "magnetic_order": "none"}, "notes_on_the_results": {"notes": ["By Löwdin's projections, Cl's p orbital along the axis of Vzz holds 1.88 electrons, and the two across it 1.82 each on average. These counts move charge from anions to cations, so they compare only between sites with like neighbours, and to about 0.03 electron. In our tests an imbalance of under 0.2 electron followed the gradient poorly."]}, "run_times": {"this_property": ["r²SCAN+rVV10 single point with electric field gradients (6 atoms, 294 k-points): 14 s on 4 vCPUs (Intel Xeon).", "r²SCAN+rVV10 single point (6 atoms, 294 k-points): 17 s on 4 vCPUs (Intel Xeon).", "Together these used 2.1 vCPU-minutes."]}}